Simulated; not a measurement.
{"title": "Br* + H* → HBr(g), at an adatom and the nearest rest atom (Si–Br and Ge–H) on Si(111)-2×2 with adatoms", "sort": "recombinative desorption", "process": "epitaxy on Si from the vapour, or its doping, pretreatment or contamination", "equation": "Br* + H* → HBr(g)", "surface": "Si(111)-2×2 with adatoms: one adatom over a second-layer atom (the T4 site) and one rest atom in each 2×2 unit, as a model of the clean face's larger reconstruction. It is clean but for the reacting site. The site is an adatom and the nearest rest atom (Si and Ge), of which the first bears Br and the second H. In the equation, * marks a group on the surface.", "series": [{"series": "recombinative desorption, as the reaction changes (crystal: Si; face: (111)-2×2 with adatoms; cover of the other sites: none; site: an adatom and the nearest rest atom; site's atoms: Si and Ge)", "what_changes": "the reaction", "here": "Br* + H* → HBr(g), at an adatom and the nearest rest atom (Si–Br and Ge–H)"}, {"series": "recombinative desorption, as the face changes (reaction: Br* + H* → HBr(g); crystal: Si; cover of the other sites: none; site's atoms: Si and Ge)", "what_changes": "the face", "here": "(111)-2×2 with adatoms, at an adatom and the nearest rest atom (Si–Br and Ge–H)"}, {"series": "recombinative desorption, as the site's atoms change (reaction: Br* + H* → HBr(g); crystal: Si; face: (111)-2×2 with adatoms; cover of the other sites: none; site: an adatom and the nearest rest atom)", "what_changes": "the site's atoms", "here": "at an adatom and the nearest rest atom (Si–Br and Ge–H)"}], "method": {"slab": "The slab has 8 atomic layers, and was built at the bulk's r²SCAN+rVV10 lattice constants. Its lowest two layers are held, as is the underside's ending of H. The top's reconstruction and cover were chosen, and weren't tested against others. For this record DFT relaxed all but the 36 held atoms of the slab's 113 (GeSi₉₈H₁₃Br), in a periodic cell of 13.31 by 13.31 Å at 60° (1.54 nm²) that is 27.5 Å high.", "dft": "Plane-wave PAW DFT in our DFT code, with a cutoff of 510 eV (around which the plane waves fade out), a 2×2 mesh of k-points shifted from Γ by 0.5 and 0.5 of a step, Gaussian smearing of 0.02 eV and a dipole correction. Each gas is one molecule in a box, at the same cutoff. Structures were converged on r²SCAN+rVV10's own forces, to 0.03 eV/Å unless a doubt says otherwise, by our optimiser, in which a learned potential only chooses the next point. Each energy is then a single point with a search for lower electronic states, magnetic ones included. The values in HSE06-D3(BJ), rev-vdW-DF2 and RPBE are such single points on r²SCAN+rVV10's structures, and not those methods' own minima or saddles. RPBE has no dispersion term, so can put a state that dispersion binds, as it does a large adsorbed molecule, far too high.", "search": "Paths were searched with the potential PET-MAD (PET-MAD-S 1.6, learned from r²SCAN without spin), with D3(BJ) added. From 2 choices of reacting atoms it relaxed 95 poses with the bonds half made, tried to climb from 2 of them to saddles, and drove the bonds from 10 other starts, and found 12 paths, repeats included. One of the lowest paths was then tried in DFT. Each saddle has a negative curvature in DFT, and was followed down on both sides. A lower path, or another reaction altogether, may exist.", "zero_point_terms": "They are harmonic, from the vibrations of 11 atoms at and around the reacting bonds, with all the others held. Each is for r²SCAN+rVV10's own states, and needn't suit a method whose value is between others."}, "known_errors": ["This sort of step missed our check against measurements. Against 6 measured barriers to the desorption of H₂ from Si, Ge and diamond, and of HCl and HBr from Ge, with zero-point terms added and the lowest of our mechanisms for each, r²SCAN+rVV10 was off by 0.33 eV on average (15% of their mean size), and too high in 4. On the same structures the error was 0.34 eV (15%) in HSE06-D3(BJ), 0.43 eV (19%) in rev-vdW-DF2, 0.49 eV (21%) in RPBE. Of 8 differences over 0.3 eV between those cases, r²SCAN+rVV10 had the right sign in 8, and was off by 0.63 eV (39%) on average. Most of the references rest on desorption peaks with an assumed prefactor, and are uncertain by about 15%. The largest misses, on diamond, are each for one mechanism. ", "In 94 random steps of this kind, a second search with two to four times the tries found a path more than 0.1 eV lower, or one with no barrier, in 6, where barriers averaged 1.0 eV. Six slower ones hadn't ended, and neither search can find a mechanism that wasn't among its routes.", "On our structures, mostly of non-metals, VASP's single points repeated 133 of r²SCAN+rVV10's barriers to 0.008 eV on average (1% of their mean size), and 159 reaction energies to 0.012 eV (1%). A finer k-mesh moved such values by under 0.01 eV on average (under 1%), and by 0.17 eV at most.", "Energies are electronic ones, extrapolated to no smearing, with no zero-point, thermal or entropy terms and no spin–orbit coupling. They hold for this slab and coverage, and the slab's size wasn't varied for this case."], "doubts": ["Some of these results are doubtful; see the notes after them."], "reacting_bonds": {"site_and_mechanism": "the two groups join and leave", "bonds_to_form": ["Br113–H112"], "bonds_to_break": ["Ge3–H112"], "bonds_free_to_break_or_stay": ["Si110–Br113"]}, "outcome": "One saddle was found on the path. The path's largest rise is from the surface before the step to the products apart.", "values": [{"quantity": "barrier", "definition": "The energy of the saddle less that of the surface before the step.", "eV": {"r²SCAN+rVV10": 1.88, "HSE06-D3(BJ)": 1.95, "rev-vdW-DF2": 1.61, "RPBE": 1.71}, "agreement": "The slab's 3 methods with dispersion span 0.34 eV, or 18% of r²SCAN+rVV10's value.", "zero_point_term_to_add_eV": {"r²SCAN+rVV10": -0.08}}, {"quantity": "reverse barrier", "definition": "The energy of the saddle less that of the path's end.", "eV": {"r²SCAN+rVV10": 0.01, "HSE06-D3(BJ)": 0.02, "rev-vdW-DF2": 0.01, "RPBE": -0.03}, "agreement": "The slab's 3 methods with dispersion span 0.01 eV.", "zero_point_term_to_add_eV": {"r²SCAN+rVV10": 0.0}}, {"quantity": "largest rise", "definition": "Each method's own largest rise from one state to a later one, between the reactants and the products, among the states that it calculated. In r²SCAN+rVV10 it's from the surface before the step to the products apart.", "eV": {"r²SCAN+rVV10": 2.27, "HSE06-D3(BJ)": 2.39, "rev-vdW-DF2": 1.97, "RPBE": 1.77}, "agreement": "The slab's 3 methods with dispersion span 0.42 eV, or 19% of r²SCAN+rVV10's value.", "zero_point_term_to_add_eV": {"r²SCAN+rVV10": -0.09}}, {"quantity": "reaction energy", "definition": "The energy of the products apart less that of the surface before the step. It's negative where the step releases energy. The surface after is the lowest of 2 relaxed forms.", "eV": {"r²SCAN+rVV10": 2.27, "HSE06-D3(BJ)": 2.39, "rev-vdW-DF2": 1.97, "RPBE": 1.77}, "agreement": "The slab's 3 methods with dispersion agree on the sign, and span 0.42 eV, or 19% of r²SCAN+rVV10's value. RPBE, without dispersion, has the same sign as r²SCAN+rVV10.", "zero_point_term_to_add_eV": {"r²SCAN+rVV10": -0.09}}, {"quantity": "reaction energy before anything leaves", "definition": "The energy of the path's end less that of the surface before the step.", "eV": {"r²SCAN+rVV10": 1.87, "HSE06-D3(BJ)": 1.93, "rev-vdW-DF2": 1.6, "RPBE": 1.74}, "agreement": "The slab's 3 methods with dispersion agree on the sign, and span 0.33 eV, or 18% of r²SCAN+rVV10's value. RPBE, without dispersion, has the same sign as r²SCAN+rVV10.", "zero_point_term_to_add_eV": {"r²SCAN+rVV10": -0.07}}, {"quantity": "desorption energy of what leaves", "definition": "The energy of the products apart less that of the path's end. It includes the surface's relaxation afterwards, and no barrier to it was searched for.", "eV": {"r²SCAN+rVV10": 0.4, "HSE06-D3(BJ)": 0.46, "rev-vdW-DF2": 0.36, "RPBE": 0.03}, "agreement": "The slab's 3 methods with dispersion agree on the sign, and span 0.10 eV, or 25% of r²SCAN+rVV10's value.", "zero_point_term_to_add_eV": {"r²SCAN+rVV10": -0.02}}], "rate_constants": {"about": "log₁₀ of rates in s⁻¹ over one saddle at one site, by harmonic transition-state theory. Each takes its method's energies, and r²SCAN+rVV10's quantum vibrations of the atoms that the zero-point terms cover, with those under 50 cm⁻¹ raised to that. The spread is that of the methods with dispersion. It isn't the whole error, since tunnelling, other paths, anharmonic motion and the other atoms' entropy are left out. None is given where a barrier is too low for the theory, or from a molecule that the method binds by under 3kT. They haven't been checked against measurements, and aren't rates of growth or etching.", "tables": [{"of": "From the surface before the step over the saddle. The products lie above this saddle, so the whole step can be far slower.", "rates": [{"celsius": 400, "log10_per_second": {"r²SCAN+rVV10": -0.4, "HSE06-D3(BJ)": -0.9, "rev-vdW-DF2": 1.6, "RPBE": 0.9}, "spread_in_decades": 2.5}, {"celsius": 600, "log10_per_second": {"r²SCAN+rVV10": 2.8, "HSE06-D3(BJ)": 2.4, "rev-vdW-DF2": 4.3, "RPBE": 3.7}, "spread_in_decades": 1.9}, {"celsius": 800, "log10_per_second": {"r²SCAN+rVV10": 4.8, "HSE06-D3(BJ)": 4.4, "rev-vdW-DF2": 6.0, "RPBE": 5.6}, "spread_in_decades": 1.6}, {"celsius": 1000, "log10_per_second": {"r²SCAN+rVV10": 6.1, "HSE06-D3(BJ)": 5.8, "rev-vdW-DF2": 7.2, "RPBE": 6.8}, "spread_in_decades": 1.4}]}]}, "states": {"about": "All of these are r²SCAN+rVV10's, unless a key names another method. An atom's number is its place in the cell, and a bonded neighbour is any atom within about 1.3 times the sum of the covalent radii, which at a saddle can be a mere contact. Energies count from the surface before the step, with any arriving gas far away. An imaginary wavenumber is from DFT's curvature along a direction that the optimiser's model gave, so its size is a lower limit. Stiff vibrations are the harmonic ones above 1300 cm⁻¹, of the atoms around the reacting bonds alone. Bader's charges are left out where their basins were doubtful, and on a slab with covalent bonds between like atoms, where their signs can mislead. Löwdin's are on another scale, and are too positive by the electrons that their orbitals miss, as their mean shows. A slab's gap and edges are those of the whole thin slab at its k-points, surface states and underside included, so they aren't the material's own. Those points omit Γ, so they can overstate even the slab's gap, and serve only to compare states. Where a molecule has no bound empty level, its LUMO is a state of its box. The dipole is the whole cell's, and is positive where its positive end is on top.", "in_order": [{"state": "the surface before the step", "is": "a minimum", "energy_eV": 0.0, "lengths_Å": {"Br113–H112": 4.85, "Ge3–H112": 1.54, "Si110–Br113": 2.24}, "stiff_vibrations_per_cm": [2066], "bonded_neighbours_Å": {"Ge3": "H112 1.54, Si15 2.37, Si14 2.37, Si17 2.37", "Si110": "Br113 2.24, Si4 2.46, Si2 2.46, Si6 2.46, Si16 2.64", "H112": "Ge3 1.54", "Br113": "Si110 2.24"}, "loewdin_charges_e": {"Ge3": 0.03, "Si110": 0.33, "H112": -0.01, "Br113": -0.18, "mean of all atoms": 0.04}, "gap_eV": {"r²SCAN+rVV10": 0.72, "HSE06-D3(BJ)": 1.04}, "band_edges_from_the_vacuum_eV": {"r²SCAN+rVV10": {"highest_filled": -5.22, "lowest_empty": -4.49}, "HSE06-D3(BJ)": {"highest_filled": -5.37, "lowest_empty": -4.33}}, "dipole_e_Å": -0.31}, {"state": "the path's start", "is": "a minimum", "energy_eV": 0.0, "lengths_Å": {"Br113–H112": 4.85, "Ge3–H112": 1.54, "Si110–Br113": 2.24}}, {"state": "the saddle", "is": "a saddle", "energy_eV": 1.88, "lengths_Å": {"Br113–H112": 1.52, "Ge3–H112": 2.08, "Si110–Br113": 3.85}, "angles_deg": {"Ge3–H112–Br113": 165, "Si110–Br113–H112": 80}, "imaginary_wavenumber_per_cm": 15, "stiff_vibrations_per_cm": [1526], "bonded_neighbours_Å": {"Ge3": "Si15 2.40, Si17 2.40, Si14 2.40", "Si110": "Si16 2.41, Si2 2.45, Si6 2.47, Si4 2.47", "H112": "Br113 1.52", "Br113": "H112 1.52"}, "loewdin_charges_e": {"Ge3": -0.2, "Si110": 0.18, "H112": 0.14, "Br113": -0.24, "mean of all atoms": 0.04}, "gap_eV": {"r²SCAN+rVV10": 0.8, "HSE06-D3(BJ)": 1.12}, "dipole_e_Å": -0.52}, {"state": "the path's end", "is": "a minimum", "energy_eV": 1.87, "lengths_Å": {"Br113–H112": 1.51, "Ge3–H112": 2.16, "Si110–Br113": 4.36}, "stiff_vibrations_per_cm": [1650], "bonded_neighbours_Å": {"Ge3": "Si15 2.40, Si17 2.40, Si14 2.41", "Si110": "Si16 2.41, Si2 2.46, Si6 2.47, Si4 2.47", "H112": "Br113 1.51", "Br113": "H112 1.51"}, "loewdin_charges_e": {"Ge3": -0.22, "Si110": 0.17, "H112": 0.14, "Br113": -0.22, "mean of all atoms": 0.04}, "gap_eV": {"r²SCAN+rVV10": 0.8, "HSE06-D3(BJ)": 1.12}, "dipole_e_Å": -0.45}, {"state": "the surface after the step", "is": "a minimum", "bonded_neighbours_Å": {"Ge3": "Si14 2.42, Si17 2.42, Si15 2.42", "Si110": "Si16 2.40, Si4 2.47, Si2 2.47, Si6 2.47"}, "loewdin_charges_e": {"Ge3": -0.21, "Si110": 0.15, "mean of all atoms": 0.04}, "gap_eV": {"r²SCAN+rVV10": 0.8, "HSE06-D3(BJ)": 1.12}, "band_edges_from_the_vacuum_eV": {"r²SCAN+rVV10": {"highest_filled": -5.1, "lowest_empty": -4.3}, "HSE06-D3(BJ)": {"highest_filled": -5.23, "lowest_empty": -4.1}}, "dipole_e_Å": -0.21}, {"state": "the leaving gas", "is": "a molecule of HBr", "lengths_Å": {"Br113–H112": 1.42}, "stiff_vibrations_per_cm": [2636], "bonded_neighbours_Å": {"H112": "Br113 1.42", "Br113": "H112 1.42"}, "loewdin_charges_e": {"H112": 0.22, "Br113": -0.14, "mean of all atoms": 0.04}, "homo_lumo_gap_eV": {"r²SCAN+rVV10": 6.8, "HSE06-D3(BJ)": 7.32}}]}, "structures": {"about": "Positions in Å of the reacting groups and the atoms that hold them, with the vacuum along +z. The slab is periodic in its plane, so two bonded atoms may be printed a cell apart. The minima and saddles are r²SCAN+rVV10's.", "the path's start": "Si2 9.01 0.16 17.65; Ge3 5.55 1.92 17.79; Si4 12.01 1.92 17.64; Si6 9.01 3.69 17.64; Si14 6.70 -0.01 17.03; Si15 3.31 1.92 17.01; Si16 9.99 1.92 16.41; Si17 6.69 3.85 17.03; Si110 9.99 1.92 19.05; H112 5.53 1.92 19.33; Br113 9.97 1.93 21.29", "the saddle": "Si2 8.94 0.09 17.57; Ge3 5.54 1.92 18.15; Si4 12.09 1.92 17.58; Si6 8.94 3.75 17.58; Si14 6.61 0.08 17.03; Si15 3.41 1.92 17.05; Si16 9.98 1.92 16.45; Si17 6.61 3.76 17.04; Si110 9.97 1.91 18.86; H112 6.30 1.33 20.00; Br113 7.10 0.69 21.12", "the path's end": "Si2 8.94 0.09 17.57; Ge3 5.55 1.92 18.17; Si4 12.09 1.92 17.58; Si6 8.95 3.75 17.57; Si14 6.61 0.09 17.02; Si15 3.43 1.92 17.05; Si16 9.99 1.92 16.45; Si17 6.61 3.76 17.05; Si110 9.98 1.91 18.85; H112 6.16 0.84 19.95; Br113 6.74 -0.19 20.88"}, "notes_on_the_results": {"doubts": ["At the saddle none of the step's own bonds is clearly forming or breaking: each is either well beyond a bond's length or little changed by the unstable mode, in which Br113 moves most. So it's either a very loose saddle or that of another motion on the way, such as a group's turning. Values that rest on it are this path's, and a better path may lie lower."]}, "run_times": ["relaxations with the learned potential PET-MAD and D3(BJ) (113 atoms): 28 s on 8 vCPUs (Intel Xeon).", "search for the step's paths with the learned potential PET-MAD and D3(BJ) (113 atoms): 2,479 s on 16 vCPUs (AMD EPYC).", "r²SCAN+rVV10 relaxation in our DFT code, with the learned potential PET-MAD choosing the steps, 3 runs (111 to 113 atoms): 47 to 122 s each on 16 vCPUs (AMD EPYC).", "r²SCAN+rVV10 single point in our DFT code, with a search for lower electronic states, 7 runs (111 to 113 atoms): 193 to 561 s each on 16 vCPUs (AMD EPYC, Intel Xeon).", "r²SCAN+rVV10 search for saddles and their ends in our DFT code, with the learned potential PET-MAD choosing the steps (113 atoms): 1,140 s on 16 vCPUs (AMD EPYC).", "r²SCAN+rVV10 relaxation of a molecule in our DFT code, with the learned potential PET-MAD choosing the steps (2 atoms): 25 s on 8 vCPUs (Intel Xeon).", "r²SCAN+rVV10 single point of a molecule in our DFT code, with a search for lower electronic states (2 atoms): 20 s on 8 vCPUs (AMD EPYC).", "rev-vdW-DF2 single point of a molecule in our DFT code, with a search for lower electronic states (2 atoms): 16 s on 8 vCPUs (AMD EPYC).", "RPBE single point of a molecule in our DFT code, with a search for lower electronic states (2 atoms): 11 s on 8 vCPUs (AMD EPYC).", "HSE06-D3(BJ) single point of a molecule in our DFT code, with a search for lower electronic states (2 atoms): 22 s on 8 vCPUs (AMD EPYC).", "rev-vdW-DF2 single point in our DFT code, with a search for lower electronic states (113 atoms): 103 s on 16 vCPUs (AMD EPYC).", "RPBE single point in our DFT code, with a search for lower electronic states (113 atoms): 82 s on 16 vCPUs (AMD EPYC).", "HSE06-D3(BJ) single point in our DFT code, with a search for lower electronic states (113 atoms): 17 s on one H200.", "rev-vdW-DF2 single points on 3 structures in our DFT code, with a search for lower electronic states (113 atoms): 585 s on 16 vCPUs (Intel Xeon).", "RPBE single points on 3 structures in our DFT code, with a search for lower electronic states (113 atoms): 346 s on 16 vCPUs (AMD EPYC).", "HSE06-D3(BJ) single points on 3 structures in our DFT code, with a search for lower electronic states (113 atoms): 49 s on one H200.", "r²SCAN+rVV10 force constants by finite differences in our DFT code, 4 runs (111 to 113 atoms): 676 to 802 s each on 16 vCPUs (AMD EPYC).", "r²SCAN+rVV10 force constants by finite differences in our DFT code (2 atoms): 36 s on 8 vCPUs (Intel Xeon)."]}